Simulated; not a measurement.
{"formula": "C4H20MnN4Te2", "space_group": "C2/c", "property": "band gap", "method": {"name": "HSE06, without phonons or spin–orbit coupling, but for the values that name the coupling", "program": "dft", "known_error": "In our tests on eight chalcogenides of divalent manganese, HSE06 missed the measured gap by 0.3 eV on average, and was about 1 eV too narrow in the one oxide."}, "notes": ["HSE06's band edges were sought on its k-mesh, at points where the ground state's bands lie at or near their edges, and where its own levels pointed to a narrower gap. So a place that symmetry doesn't fix is usually taken from those bands, and is only rough.", "That is with the moments along c, and is only an estimate, since a magnet's band edges may be other states in the two methods.", "Coordinates of k are in the reciprocal axes of the conventional cell.", "The remaining notes are on the crystal's structure and ground state.", "r²SCAN+rVV10 can choose the wrong magnetic order, or give one to a crystal that really has none."], "structure": {"cell": {"a": 17.486, "b": 6.2, "c": 11.919, "beta": 109.7}, "sites": [["N", "8f", 0.0644, 0.2031, 0.4008], ["N", "8f", 0.106, 0.2377, 0.0497], ["H", "8f", 0.0333, 0.3439, 0.3727], ["H", "8f", 0.0585, 0.1161, 0.3253], ["H", "8f", 0.0802, 0.3783, 0.0643], ["H", "8f", 0.1159, 0.259, 0.9706], ["H", "8f", 0.1639, 0.2978, 0.5506], ["H", "8f", 0.1714, 0.3805, 0.4118], ["H", "8f", 0.1733, 0.2064, 0.2316], ["H", "8f", 0.1859, 0.1055, 0.4559], ["H", "8f", 0.2133, 0.0625, 0.1366], ["H", "8f", 0.2265, 0.3455, 0.1504], ["Mn", "4a", 0, 0, 0], ["C", "8f", 0.1512, 0.2509, 0.4577], ["C", "8f", 0.1843, 0.2131, 0.1469], ["Te", "8f", 0.0692, 0.2737, 0.7178]], "relaxed_in": "r²SCAN+rVV10", "starting_structure": "a calculated one from the Materials Project"}, "values": {"band_gap_eV": 2.32, "gap_type": "indirect", "valence_top_at": "zone-boundary point k = (0.5, 0.5, −0.5)", "conduction_bottom_at": "near k = (0.56, 0.04, −0.5)", "least_direct_gap_eV": 2.39, "least_direct_gap_at": "zone-boundary point k = (1, 0, −0.5)", "band_gap_with_spin_orbit_eV": 2.27}, "ground_state": {"method": "r²SCAN+rVV10", "program": "dft", "energy_above_hull_meV_per_atom": 59, "band_gap_eV": 1.48, "band_gap_with_spin_orbit_eV": 1.43, "magnetic_order": "antiferromagnetic"}, "notes_on_the_results": {"notes": ["The gap with spin–orbit coupling is HSE06's, less the 0.05 eV that the coupling takes from the gap in r²SCAN+rVV10 on this structure."]}, "run_times": {"this_property": ["HSE06 single point with band energies (62 atoms, 16 k-points, bands at 6 k-points, spin-polarised): 90 s on 32 vCPUs (AMD EPYC)."]}}